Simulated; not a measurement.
{"formula": "TiW2", "space_group": "Fmmm", "property": "orbital make-up of the electronic states", "method": {"name": "r²SCAN, with Löwdin's projections of the states", "program": "our DFT code", "known_error": "In our tests on 61 crystals, our DFT code and VASP agreed within 0.05 eV on a centre and 1 point on a share nine times in ten, but another choice of orbitals often changes a share by 10 to 60% of itself, and typically moves a centre by 0.1 eV, or by 0.3 for an early metal's d and 0.7 for a metal's p."}, "notes": ["Our DFT code projects the states on free atoms' orbitals, made orthogonal by Löwdin's method, and our own script averages over energy, so counts and shares are approximate.", "A shell's centre is the mean energy of the middle 80% of its filled states, over all its element's atoms, and its marks are the means around their 10% and 90% points. Its count includes its share of the bonds, so a formally empty shell has one too.", "Energies are from the Fermi level, and states are counted down to −17 eV. A shell may have gaps between its marks, so its centre is a mean and needn't be a level. Weight in a distant band can pull a mark far out, and the centre too.", "Densities of states are of both spins, and are converged to about 5%, except beside narrow peaks and in dips. Those at the Fermi level are averaged over about 0.1 eV, so beside a steep edge they take in its tail.", "The rest of the states lies in shells that aren't named, such as most elements' outer s, or in no orbital, as between the atoms. Most metals' empty p shells aren't projected on, so their neighbours' counts and shares take in part of that weight.", "These states are calculated without spin–orbit coupling, which would split W 5d."], "caution": "The crystal's structure or ground state is in some doubt; see the notes after the results.", "values": {"filled_shells": {"Ti 3d": {"electrons_per_atom": 2.9, "centre_eV": -1.31, "lower_mark_eV": -3.4, "upper_mark_eV": -0.2}, "W 5d": {"electrons_per_atom": 5.0, "centre_eV": -2.46, "lower_mark_eV": -4.6, "upper_mark_eV": -0.7}}, "states_at_the_fermi_level_per_eV_per_atom": 0.84, "mean_states_per_eV_per_atom_in_ranges_from_the_fermi_level": {"−1.5 to 0 eV": 1.15, "−0.3 to 0 eV": 0.98, "0 to 0.3 eV": 0.74, "0 to 1.5 eV": 0.55}, "shares_at_the_fermi_level_percent": {"Ti 3d": 43, "W 5d": 40, "the rest": 17}, "states_at_the_fermi_level_per_eV_per_atom_of_its_element": {"Ti 3d": 1.09, "W 5d": 0.5}}, "structure": {"cell": {"a": 3.165, "b": 4.496, "c": 13.486}, "sites": [["Ti", "4a", 0, 0, 0], ["W", "8i", 0, 0, 0.332]], "relaxed_in": "r²SCAN", "starting_structure": "a calculated one, made by putting other elements into a structure from the Materials Project or the Crystallography Open Database and relaxing it with the learned potential PET-OMat"}, "ground_state": {"method": "r²SCAN", "program": "our DFT code", "energy_above_hull_meV_per_atom": 64, "magnetic_order": "antiferromagnetic", "kind_of_order_is_decided_in_this_method": false}, "notes_on_the_results": {"notes": ["Within 1.5 eV of the Fermi level the density of states, per eV and atom and averaged over about 0.1 eV, is highest (1.27) at −0.75 eV. Within 1.5 eV of the Fermi level it is lowest (0.39) at +1.20 eV.", "The remaining notes are on the crystal's structure and ground state.", "Another structure of this formula, one built by analogy with a form of Ti₂W₃Mo, in space group P-3m1, lies 54 meV per atom below the crystal.", "The magnetic order is undecided, since the lowest states are too close to rank with confidence. Only some starts reach its moments, and DFT often gives such a metal moments that the real one lacks, so this one's may not be real.", "In its magnetic order, a distortion strains the crystal by up to 0.4%, which is averaged out in the structure that is given."]}, "run_times": {"this_property": ["Our DFT code, r²SCAN single point with density of states (6 atoms, 546 k-points, 3,120-point k-mesh for the density of states, spin-polarised): 93 s on 16 vCPUs (Intel Xeon)."]}}